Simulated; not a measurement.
{"formula": "LiVO2", "space_group": "R-3m", "property": "cell", "units": {"volume": "Å³ per atom", "a": "Å", "c": "Å"}, "notes": ["A calculated cell leaves out zero-point and thermal expansion, unless its method names them.", "The starting structure is a calculated one from the Materials Project, with 4 atoms in the primitive cell.", "The ground states with a U are in r²SCAN+U (U = 1 eV on V) and PBE+U (U = 2.4 eV on V).", "Each ground state has the lowest of a few collinear magnetic orders, which needn't be the real crystal's.", "A method without structure_from relaxed the crystal itself. Its time sums all of its runs on this crystal, with any search of magnetic orders. A method with structure_from starts from that ground state, whose runs its time leaves out, and so does one with relaxed_again_from, which then relaxes the crystal by its own method. Runs on elements and free atoms, which many crystals share, are mostly left out too. Machines differ, so like runs' times can differ severalfold. K-points are counted before symmetry."], "notes_on_several_methods": [{"methods": ["BLYP", "PBE", "PBEsol", "revPBE", "RPBE", "BEEF-vdW", "optB86b-vdW", "optB88-vdW", "PBE+D3", "rev-vdW-DF2", "revPBE+D3", "rVV10", "vdW-DF-cx", "vdW-DF2", "vdW-DF3-opt2"], "note": "The ground state's runs didn't search the filling of the open d or f shell, so a state of lower energy, perhaps with a gap, may have been missed."}], "calculated": {"the local density approximation": [{"method": "LDA", "program": "our DFT code", "values": {"volume": 7.88, "a": 2.73, "c": 14.653}, "magnetic_order": "none", "vCPU_hours": 0.17, "longest_run": "Our DFT code, LDA relaxation (4 atoms, 6,912 k-points, 5 steps): 21 s on 16 vCPUs (Intel Xeon)"}], "GGAs": [{"method": "AM05", "program": "VASP 6.6.1", "values": {"volume": 8.22, "a": 2.761, "c": 14.942}, "magnetic_order": "none"}, {"method": "BLYP", "program": "our DFT code", "values": {"volume": 9.15, "a": 2.911, "c": 14.966}, "magnetic_order": "antiferromagnetic, undecided", "vCPU_hours": 1.1, "longest_run": "Our DFT code, BLYP single point with band energies (16 atoms, 1,728 k-points, bands at 32 k-points, spin-polarised): 35 s on 16 vCPUs (Intel Xeon)"}, {"method": "PBE", "program": "our DFT code", "values": {"volume": 8.82, "a": 2.865, "c": 14.888}, "magnetic_order": "antiferromagnetic", "vCPU_hours": 1.1, "longest_run": "Our DFT code, PBE single point with band energies (16 atoms, 1,728 k-points, bands at 29 k-points, spin-polarised): 72 s on 16 vCPUs (Intel Xeon)"}, {"method": "PBEsol", "program": "our DFT code", "values": {"volume": 8.38, "a": 2.803, "c": 14.77}, "magnetic_order": "antiferromagnetic", "vCPU_hours": 1.0, "longest_run": "Our DFT code, PBEsol single point with band energies (16 atoms, 1,728 k-points, bands at 477 k-points, spin-polarised): 67 s on 16 vCPUs (Intel Xeon)"}, {"method": "revPBE", "program": "our DFT code", "values": {"volume": 9.09, "a": 2.895, "c": 15.034}, "magnetic_order": "antiferromagnetic, undecided", "vCPU_hours": 1.6, "longest_run": "Our DFT code, revPBE single point with band energies (16 atoms, 1,728 k-points, bands at 449 k-points, spin-polarised): 2.2 min on 16 vCPUs (Intel Xeon)"}, {"method": "RPBE", "program": "our DFT code", "values": {"volume": 9.17, "a": 2.904, "c": 15.063}, "magnetic_order": "antiferromagnetic, undecided", "vCPU_hours": 1.1, "longest_run": "Our DFT code, RPBE single point with band energies (16 atoms, 1,728 k-points, bands at 449 k-points, spin-polarised): 64 s on 16 vCPUs (Intel Xeon)"}], "GGAs with dispersion forces": [{"method": "BEEF-vdW", "program": "VASP 6.6.1", "values": {"volume": 8.97, "a": 2.893, "c": 14.855}, "magnetic_order": "antiferromagnetic, undecided"}, {"method": "optB86b-vdW", "program": "VASP 6.6.1", "values": {"volume": 8.58, "a": 2.838, "c": 14.774}, "magnetic_order": "antiferromagnetic"}, {"method": "optB88-vdW", "program": "VASP 6.6.1", "values": {"volume": 8.7, "a": 2.858, "c": 14.771}, "magnetic_order": "antiferromagnetic"}, {"method": "PBE+D3", "program": "our DFT code", "values": {"volume": 8.43, "a": 2.823, "c": 14.656}, "magnetic_order": "antiferromagnetic", "vCPU_hours": 0.91, "longest_run": "Our DFT code, PBE+D3 single point with band energies (16 atoms, 675 k-points, bands at 473 k-points, spin-polarised): 25 s on 16 vCPUs (Intel Xeon)"}, {"method": "rev-vdW-DF2", "program": "VASP 6.6.1", "values": {"volume": 8.6, "a": 2.839, "c": 14.782}, "magnetic_order": "antiferromagnetic"}, {"method": "revPBE+D3", "program": "our DFT code", "values": {"volume": 8.33, "a": 2.814, "c": 14.57}, "magnetic_order": "antiferromagnetic", "vCPU_hours": 1.2, "longest_run": "Our DFT code, revPBE+D3 relaxation (4 atoms, 6,912 k-points, spin-polarised, 6 steps): 33 s on 16 vCPUs (Intel Xeon)"}, {"method": "rVV10", "program": "VASP 6.6.1", "values": {"volume": 8.91, "a": 2.885, "c": 14.83}, "magnetic_order": "antiferromagnetic"}, {"method": "vdW-DF-cx", "program": "VASP 6.6.1", "values": {"volume": 8.52, "a": 2.824, "c": 14.8}, "magnetic_order": "antiferromagnetic"}, {"method": "vdW-DF2", "program": "VASP 6.6.1", "values": {"volume": 9.33, "a": 2.94, "c": 14.956}, "magnetic_order": "antiferromagnetic, undecided"}, {"method": "vdW-DF3-opt2", "program": "VASP 6.6.1", "values": {"volume": 8.53, "a": 2.831, "c": 14.748}, "magnetic_order": "antiferromagnetic"}], "meta-GGAs": [{"method": "LAK", "program": "VASP 6.6.1", "values": {"volume": 9.09, "a": 2.939, "c": 14.581}, "magnetic_order": "antiferromagnetic, undecided"}, {"method": "MS2", "program": "VASP 6.6.1", "values": {"volume": 8.81, "a": 2.903, "c": 14.488}, "magnetic_order": "antiferromagnetic, undecided"}, {"method": "r²SCAN", "program": "our DFT code", "values": {"volume": 8.79, "a": 2.891, "c": 14.573}, "magnetic_order": "antiferromagnetic, undecided", "vCPU_hours": 0.52, "longest_run": "Our DFT code, r²SCAN single point (16 atoms, 400 k-points, spin-polarised, light settings): 27 s on 16 vCPUs (Intel Xeon)"}, {"method": "r²SCAN", "program": "VASP 6.6.1", "values": {"volume": 8.79, "a": 2.892, "c": 14.563}, "magnetic_order": "antiferromagnetic, undecided"}, {"method": "r²SCAN+D3", "program": "our DFT code", "values": {"volume": 8.62, "a": 2.874, "c": 14.46}, "magnetic_order": "antiferromagnetic, undecided", "vCPU_hours": 0.61, "longest_run": "Our DFT code, r²SCAN+D3 single point (16 atoms, 400 k-points, spin-polarised, light settings): 25 s on 16 vCPUs (Intel Xeon)"}, {"method": "r²SCAN+D4", "program": "our DFT code", "values": {"volume": 8.7, "a": 2.882, "c": 14.514}, "magnetic_order": "antiferromagnetic, undecided", "vCPU_hours": 0.6, "longest_run": "Our DFT code, r²SCAN+D4 single point (8 atoms, 560 k-points, spin-polarised): 34 s on 16 vCPUs (Intel Xeon)"}, {"method": "r²SCAN+rVV10", "program": "our DFT code", "values": {"volume": 8.69, "a": 2.881, "c": 14.511}, "magnetic_order": "antiferromagnetic, undecided", "vCPU_hours": 0.8, "longest_run": "Our DFT code, r²SCAN+rVV10 relaxation (8 atoms, 560 k-points, spin-polarised, 10 steps): 28 s on 16 vCPUs (Intel Xeon)"}, {"method": "SCAN", "program": "VASP 6.6.1", "values": {"volume": 8.79, "a": 2.897, "c": 14.514}, "magnetic_order": "antiferromagnetic, undecided"}], "functionals with a Hubbard U": [{"method": "PBE+U", "program": "our DFT code", "values": {"volume": 9.24}, "magnetic_order": "antiferromagnetic, undecided", "vCPU_hours": 0.16, "longest_run": "Our DFT code, PBE+U relaxation (8 atoms, 120 k-points, spin-polarised, 7 steps): 8 s on 4 vCPUs (AMD EPYC)"}, {"method": "r²SCAN+U", "program": "our DFT code", "values": {"volume": 8.94}, "magnetic_order": "antiferromagnetic, undecided", "vCPU_hours": 0.27, "longest_run": "Our DFT code, r²SCAN+U single point (16 atoms, 64 k-points, spin-polarised, light settings): 11 s on 4 vCPUs (AMD EPYC)", "notes_on_the_results": {"notes": ["Its relaxed structure has space group C2/m."]}}], "hybrid functionals": [{"method": "B3LYP", "program": "our DFT code", "values": {"volume": 9.15, "a": 2.945, "c": 14.624}, "magnetic_order": "antiferromagnetic, undecided", "vCPU_hours": 2.1, "longest_run": "Our DFT code, B3LYP relaxation (8 atoms, 128 k-points, spin-polarised, 8 steps): 3.2 min on 16 vCPUs (Intel Xeon)"}, {"method": "HSE06", "program": "our DFT code", "values": {"volume": 8.91, "a": 2.915, "c": 14.52}, "magnetic_order": "antiferromagnetic, undecided", "vCPU_hours": 2.3, "longest_run": "Our DFT code, HSE06 single point (8 atoms, 128 k-points, spin-polarised): 2.9 min on 16 vCPUs (Intel Xeon)"}, {"method": "HSE06+D3", "program": "our DFT code", "values": {"volume": 8.49, "a": 2.877, "c": 14.215}, "magnetic_order": "antiferromagnetic, undecided", "vCPU_hours": 1.9, "longest_run": "Our DFT code, HSE06+D3 relaxation (8 atoms, 128 k-points, spin-polarised, 7 steps): 90 s on 16 vCPUs (Intel Xeon)"}, {"method": "HSEsol", "program": "our DFT code", "values": {"volume": 8.65, "a": 2.885, "c": 14.403}, "magnetic_order": "antiferromagnetic, undecided", "vCPU_hours": 6.1, "longest_run": "Our DFT code, HSEsol relaxation (8 atoms, 128 k-points, spin-polarised, 6 steps): 13 min on 16 vCPUs (Intel Xeon)"}, {"method": "PBE0", "program": "our DFT code", "values": {"volume": 8.91, "a": 2.917, "c": 14.513}, "magnetic_order": "antiferromagnetic, undecided", "vCPU_hours": 1.3, "longest_run": "Our DFT code, PBE0 single point (8 atoms, 128 k-points, spin-polarised): 54 s on 16 vCPUs (AMD EPYC)"}, {"method": "r²SCAN0", "program": "our DFT code", "values": {"volume": 8.85, "a": 2.919, "c": 14.396}, "magnetic_order": "antiferromagnetic, undecided", "vCPU_hours": 1.9, "longest_run": "Our DFT code, r²SCAN0 relaxation (4 atoms, 256 k-points, spin-polarised, 6 steps): 89 s on 16 vCPUs (Intel Xeon)"}, {"method": "r²SCANh", "program": "our DFT code", "values": {"volume": 8.85, "a": 2.91, "c": 14.484}, "magnetic_order": "antiferromagnetic, undecided", "vCPU_hours": 1.5, "longest_run": "Our DFT code, r²SCANh single point (8 atoms, 128 k-points, spin-polarised): 92 s on 16 vCPUs (Intel Xeon)"}]}, "without_a_value": [{"methods": ["revTPSS in VASP"], "why": "Our set-up doesn't run it."}, {"methods": ["OFR2 in VASP"], "why": "Our set-up doesn't run it."}]}